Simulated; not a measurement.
{"formula": "Ba2UBe2As4", "space_group": "C2/m", "property": "relaxed structure and formation energy", "method": {"name": "r²SCAN", "program": "dft", "known_error": "On compounds of Pa to Cm in our tests, with or without rVV10, it missed over 50 measured formation enthalpies by 0.07 to 0.08 eV per atom and 147 volumes by 2.2% on average. Its competing phases and elements may have used any of our builds. Put on one zero, their energies agreed within 0.13 meV per atom in nine of ten, but about one magnetic run in fifty ended in another state."}, "notes": ["A learned potential took the relaxation's first steps, and DFT finished it. No distortion of lower symmetry was looked for, except any that an order of spins or orbitals brings, so the crystal may be unstable against one.", "The values with spin–orbit coupling rest on a further run, with no atom moved and the spins started along c. All the others leave it out. With Pa to Cm we haven't tested the coupling's effect on the formation energy against measurement, and it can differ much between functionals and between programs.", "The hull is built from a list of measured and predicted phases of these elements, in the same method. Most of those were relaxed by a learned potential and then loosely by DFT, which in a few left the potential's cell as it was.", "In our tests the cohesive energies of Th to Cm missed by up to 1 eV per atom.", "The states at the Fermi level are averaged over about 0.1 eV.", "A label such as As1 counts that element's sites, in the structure's order.", "Our list of phases has no other structure of this formula, so none was compared.", "A partly filled 5f shell has several states in r²SCAN, and a calculation can end in one that is up to 0.1 eV per atom above the lowest, with another gap and another ranking of the magnetic orders. In our tests, r²SCAN's volumes for metals with moments on uranium ran from 4% too small to 7% too large.", "The moments on uranium are the spins alone, without the orbital moment, which opposes the spin and is usually as large or larger. The real moments on uranium, and their order, may be quite different, and in many such metals they vanish.", "Uranium has no stable isotope, so this crystal is radioactive.", "r²SCAN can give a metal moments that are too large, or that the real one lacks, and can choose the wrong order."], "caution": "Some of these results are doubtful; see the notes after them.", "values": {"formation_energy_eV_per_atom": -0.988, "energy_above_hull_meV_per_atom": 14, "cohesive_energy_eV_per_atom": 4.17, "band_gap_eV": 0.0, "states_at_fermi_level_per_eV_per_atom": 0.27, "unenhanced_sommerfeld_coefficient_mJ_per_K2_per_mol_of_atoms": 0.63, "density_g_per_cm3": 6.2, "volume_Å3_per_atom": 24.73, "magnetic_order": "ferromagnetic", "kind_of_order_is_decided_in_this_method": false, "net_moment_μB_per_formula_unit": 2.0, "formation_energy_with_spin_orbit_eV_per_atom": -0.992, "band_gap_with_spin_orbit_eV": 0.0, "states_at_fermi_level_with_spin_orbit_per_eV_per_atom": 0.27, "dimensions_of_bonding": 3, "is_polar": false, "nearest_neighbours_Å": {"Be–As": 2.32, "U–As": 2.86, "Ba–As": 3.28}, "neighbours": {"Ba": "7 As at 3.28 to 3.69 Å and 3 Be (2 at 3.59 and 1 at 3.61 Å) [1 more As at 4.21 Å]", "U": "6 As (4 at 2.86 and 2 at 2.90 Å) [UAs₆ octahedron, angles 85 to 95°]", "Be": "4 As (1 at 2.32, 2 at 2.41 and 1 at 2.42 Å) [BeAs₄ tetrahedron, angles 103 to 117°]", "As1": "3 Be (2 at 2.41 and 1 at 2.42 Å), 1 U at 2.90 Å and 3 Ba (2 at 3.29 and 1 at 3.69 Å)", "As2": "1 Be at 2.32 Å, 2 U at 2.86 Å and 4 Ba (2 at 3.28 and 2 at 3.49 Å)"}, "shortest_distances_of_other_pairs_Å": {"Be–Be": 3.0, "U–Be": 3.4, "Ba–Ba": 3.86}, "lowest_mixture_of_other_formulas": [{"formula": "BaBe2As2", "space_group": "I4/mmm", "share_of_atoms": 0.556, "formation_energy_eV_per_atom": -0.779, "structure_is_from": "OQMD"}, {"formula": "BaUAs2", "space_group": "R-3m", "share_of_atoms": 0.444, "formation_energy_eV_per_atom": -1.28, "structure_is_from": "Alexandria"}], "energy_above_that_mixture_meV_per_atom": 14}, "structure": {"cell": {"a": 15.195, "b": 4.093, "c": 7.648, "beta": 110.64}, "sites": [["Ba", "4i", 0.1353, 0, 0.5738], ["U", "2a", 0, 0, 0], ["Be", "4i", 0.3252, 0, 0.0197], ["As", "4i", 0.2041, 0, 0.1571], ["As", "4i", 0.4761, 0, 0.2401]], "relaxed_in": "r²SCAN", "before_relaxation": {"source": "a calculated one from the Alexandria database", "space_group": "C2/m", "cell": {"a": 15.172, "b": 4.113, "c": 7.635, "beta": 110.37}, "sites": [["Ba", "4i", 0.1369, 0, 0.5794], ["U", "2a", 0, 0, 0], ["Be", "4i", 0.3294, 0, 0.0226], ["As", "4i", 0.2028, 0, 0.151], ["As", "4i", 0.4799, 0, 0.2429]]}}, "notes_on_the_results": {"notes": ["Through its 7 As, Ba shares faces with 3 Ba and 1 U, edges with 4 Ba, 1 U and 3 Be, and corners with 6 U and 7 Be. Through its 6 As, U shares faces with 2 Ba, edges with 2 Ba, 2 U and 4 Be, and corners with 12 Ba and 2 Be. Through its 4 As, Be shares edges with 3 Ba, 2 U and 2 Be, and corners with 7 Ba, 1 U and 2 Be (Be–As–Be 117°).", "The formation energy is relative to bcc Ba, α-U, hcp Be and black As (not its usual form).", "The magnetic order is undecided, since the lowest states are too close to rank with confidence.", "It has no gap, as the valence and conduction bands overlap, by at least 0.29 eV. DFT can miss strong correlation in the 5f bands of uranium, so the real states at the Fermi level may be quite different.", "With spin–orbit coupling it has no gap, as the valence and conduction bands, of both spins together, overlap by at least 0.28 eV. Without it there is none, as they overlap by at least 0.29 eV. The two overlaps come from different k-points, so a change in them needn't all be the coupling's."]}, "run_times": {"relaxation_and_ground_state": ["The learned potential PET-OMat, first guess at the structure, which DFT may not use (9 atoms): 7 s on 4 vCPUs (AMD EPYC).", "r²SCAN single point, 2 runs (9 atoms): 23 s (160 k-points, light settings) and 30 s (48 k-points, spin-polarised) on 4 vCPUs (Intel Xeon).", "r²SCAN single point, 11 runs (spin-polarised): from 8 s (9 atoms, 160 k-points, light settings) to 58 s (36 atoms, 60 k-points, light settings) on 16 vCPUs, summing to 4.9 min.", "r²SCAN relaxation (9 atoms, 200 k-points, spin-polarised, 6 steps): 2.7 min on 16 vCPUs (Intel Xeon).", "r²SCAN single point with band energies, 5 runs (9 atoms, 432 k-points, spin-polarised): from 28 s (bands at 11 k-points) to 41 s (bands at 30 k-points) on 16 vCPUs (Intel Xeon), summing to 2.8 min.", "r²SCAN single point with density of states (9 atoms, 80 k-points, 640-point k-mesh for the density of states, spin-polarised): 35 s on 16 vCPUs (Intel Xeon).", "r²SCAN+SOC single point with density of states (9 atoms, 80 k-points, 640-point k-mesh for the density of states): 44 s on 16 vCPUs (Intel Xeon).", "r²SCAN+SOC single point with band energies (9 atoms, 80 k-points, bands at 20 k-points): 32 s on 16 vCPUs (Intel Xeon).", "Together these used 3.3 vCPU-hours."]}}